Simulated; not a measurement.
{"formula": "Eu9MgB20O41S2", "space_group": "P6_3/m", "property": "relaxed structure and ground state", "method": {"name": "revPBE", "program": "dft", "in_general": "The crystal is relaxed with density functional theory in a plane-wave PAW code, using revPBE, a GGA functional, with spin. DFT starts from a learned potential's guess (PET-MAD or PET-OMat) where that lies near the starting structure, and from the starting structure too where the guess goes far. A few collinear magnetic orders are tried wherever a moment survives, and the relaxation keeps the starting symmetry unless such an order lowers it. All this is at 0 K, for perfectly ordered crystals, without zero-point energy, spin–orbit coupling, a Hubbard U or long-range dispersion forces.", "caveats": ["The ground state's runs didn't search the filling of the open d or f shell, so a state of lower energy, perhaps with a gap, may have been missed."]}, "notes": ["Eu's 4f electrons are in the valence. Functionals often place such levels poorly, and we haven't tested revPBE on them."], "caution": "Some of these results are doubtful; see the notes after them.", "values": {"volume_Å3_per_atom": 10.71, "density_g_per_cm3": 4.95, "formation_energy_eV_per_atom": -2.473, "band_gap_eV": 0.0, "magnetic_order": "ferromagnetic", "net_spin_moment_μB_per_formula_unit": 57.0, "largest_atomic_spin_moment_μB": 6.36}, "structure": {"cell": {"a": 8.419, "c": 25.469}, "sites": [["Eu", "6h", 0.0831, 0.3177, 0.25], ["Eu", "12i", 0.1136, 0.7691, 0.6006], ["Mg", "2b", 0, 0, 0], ["B", "4f", "1/3", "2/3", 0.526], ["B", "12i", 0.1372, 0.5026, 0.7001], ["B", "12i", 0.1357, 0.7298, 0.0406], ["B", "12i", 0.1459, 0.6291, 0.1352], ["O", "4f", "1/3", "2/3", 0.5833], ["O", "6h", 0.4223, 0.3919, 0.25], ["O", "12i", 0.0261, 0.3975, 0.6557], ["O", "12i", 0.0817, 0.8552, 0.0534], ["O", "12i", 0.1167, 0.598, 0.0768], ["O", "12i", 0.1804, 0.697, 0.6963], ["O", "12i", 0.1861, 0.4826, 0.1525], ["O", "12i", 0.2026, 0.7295, 0.5094], ["S", "4e", 0, 0, 0.1865]], "relaxed_in": "revPBE", "starting_structure": "a measured one from the Crystallography Open Database", "before_relaxation": {"space_group": "P6_3/m", "cell": {"a": 8.271, "c": 24.919}, "sites": [["Eu", "6h", 0.0898, 0.3155, 0.25], ["Eu", "12i", 0.1081, 0.7729, 0.6038], ["Mg", "2b", 0, 0, 0], ["B", "4f", "1/3", "2/3", 0.5313], ["B", "12i", 0.1357, 0.5019, 0.6999], ["B", "12i", 0.1386, 0.7328, 0.0377], ["B", "12i", 0.1447, 0.628, 0.1318], ["O", "4f", "1/3", "2/3", 0.5886], ["O", "6h", 0.4254, 0.3911, 0.25], ["O", "12i", 0.0259, 0.3968, 0.6538], ["O", "12i", 0.0858, 0.8592, 0.0527], ["O", "12i", 0.1127, 0.5926, 0.0728], ["O", "12i", 0.1796, 0.6971, 0.6939], ["O", "12i", 0.1845, 0.4806, 0.1484], ["O", "12i", 0.2042, 0.734, 0.5132], ["S", "4e", 0, 0, 0.1711]]}}, "measured": ["The calculation began from the structure of COD 4127432 (Chi et al., Journal of the American Chemical Society, 2019, doi:10.1021/jacs.9b04627)."], "notes_on_the_results": {"notes": ["Relaxed Eu₉MgB₂₀O₄₁S₂: space group P6_3/m, 146 atoms in the primitive cell, 10.71 Å³ per atom, 4.95 g/cm³", "Neighbours: Eu1 has 6 O at 2.56 to 2.79 Å and 2 S at 2.90 Å [3 more O at 3.43 to 3.49 Å]. Eu2 has 8 O at 2.43 to 2.77 Å and 1 S at 3.37 Å [2 more O at 3.16 to 3.25 Å]. Mg has 6 O at 2.16 Å [MgO₆ octahedron, angles 84 to 96°]. B1, B2 and B4 have 4 O at 1.45 to 1.51 Å. B3 has 3 O (1 at 1.38 and 2 at 1.39 Å). O1 has 1 B at 1.46 Å and 3 Eu at 2.44 Å. O2, O6 and O7 have 2 B at 1.49 to 1.51 Å (113 to 126° apart) and 2 Eu at 2.56 to 2.79 Å. O3 and O8 have 2 B at 1.39 to 1.50 Å (129 to 132° apart) and 1 Eu at 2.43 to 2.51 Å. O4 has 1 B at 1.38 Å, 1 Mg at 2.16 Å and 2 Eu at 2.50 and 2.60 Å. O5 has 2 B at 1.39 and 1.51 Å (125° apart) and 1 Eu at 2.77 Å. S has 6 Eu (3 at 2.90 and 3 at 3.37 Å). The shortest Eu–B distance is 3.06 Å and Eu–Mg 3.62 Å.", "DFT ends in this structure both from the starting structure and from a learned potential's guess.", "Formation energy: −2.473 eV per atom, from bcc Eu (space group Im-3m, antiferromagnetic in revPBE), hcp Mg (space group P6_3/mmc), α-rhombohedral B (space group R-3m), O₂ molecules and orthorhombic S₈ (space group Fddd).", "A moment of about 6 μB marks Eu as trivalent, or nearly so. The real trivalent ion has no moment in its ground state, since its orbital moment, which is left out here, cancels its spin. Functionals also tend to put its one empty majority-spin 4f level too low, which can make a gap far too narrow.", "Magnetism: undecided, since a doubled cell would be over our limit of 160 atoms, and so no order that alternates from cell to cell was tried. The results here are for the lowest order that was found without doubling the cell, which is ferromagnetic, with a net moment of 57.00 μB per formula unit (μ₀M = 0.850 T). There too, the lowest states are too close to rank with confidence. The pairs that S bridges at over 140° are Eu–S–Eu at 6.15 Å (158°). The moments within atomic spheres, whose radii are about 0.4 of each atom's shortest bond and so grow with it, are Eu1 6.36, Eu2 6.24, O1 −0.04, S −0.26 μB.", "This is the lowest state found from 77 collinear starts. On the structure relaxed from parallel spins, rougher runs with fewer k-points give the states these energies in meV per Eu, by the share of pairs that are opposed: parallel, 0; none of Eu1–Eu2 at 4.07 Å, all of Eu2–Eu2 at 5.73 Å and none of Eu1–Eu2 at 6.15 Å, +0.4; 1/4 of Eu1–Eu2 at 4.07 Å, half of Eu2–Eu2 at 5.73 Å and 1/4 of Eu1–Eu2 at 6.15 Å, +2.5; all of Eu1–Eu2 at 4.07 Å, none of Eu2–Eu2 at 5.73 Å and all of Eu1–Eu2 at 6.15 Å, +9.2. With the full k-points, and relaxed only where that promised a gain, the best other state lies 0.4 meV per Eu higher. The list leaves out further states, from +4.1 up.", "Band gap (revPBE): none, or under 0.05 eV. Its Fermi level lies about 0.2 eV below a gap of about 3.0 eV, with 12 holes between them for every 146 atoms. The density of states at the Fermi level, averaged over about 0.1 eV, is 0.94 per eV per atom. Its spin polarisation is 100%, in favour of the majority spin. It is a half-metal: the minority spin has a gap of 4.31 eV, with the Fermi level 0.57 eV above the gap's lower edge."], "on_the_method": {"caveats": ["A moment of about 6 μB marks Eu as trivalent, or nearly so. The real trivalent ion has no moment in its ground state, since its orbital moment, which is left out here, cancels its spin. Functionals also tend to put its one empty majority-spin 4f level too low, which can make a gap far too narrow."]}}, "run_times": {"this_calculation": ["The learned potential PET-OMat, first guess at the structure, which DFT may not use (146 atoms): 31 s on 4 vCPUs (AMD EPYC).", "revPBE single point, 82 runs (146 atoms, spin-polarised): from 56 s (9 k-points) to 13 min (32 k-points, light settings) on 16 vCPUs, summing to 6.5 h.", "revPBE relaxation, 2 runs (146 atoms, spin-polarised, 8 steps): 3.7 min (50 k-points) and 13 min (32 k-points) on 16 vCPUs.", "revPBE single point with band energies, 2 runs (146 atoms, 72 k-points, spin-polarised): 6.2 min (bands at 48 k-points) and 9.5 min (bands at 28 k-points) on 16 vCPUs.", "Together these used 112 vCPU-hours."]}}